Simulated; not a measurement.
{"formula": "Ba3Y(BO3)3", "space_group": "R-3", "property": "spin–orbit splittings at the band edges", "method": {"name": "r²SCAN with spin–orbit coupling", "program": "dft", "known_error": "In our tests on 11 semiconductors with no atom heavier than tellurium, r²SCAN's split-off energies were typically 5% under the measured ones (in Carrier and Wei, arXiv:cond-mat/0403409), while its gaps are usually too narrow, and its spin splittings have had only one test against measurement (Sakano et al., arXiv:1205.3005)."}, "notes": ["The bands, and so the gap, were made self-consistent with spin–orbit coupling, with no atom moved.", "The crystal has an inversion, which with time reversal keeps every level twofold, so no band's spins are split.", "Coordinates of k are in the reciprocal axes of the conventional cell.", "The remaining notes are on the crystal's structure and ground state.", "The gap in r²SCAN is typically 20 to 30% too narrow, by our tests."], "caution": "The crystal's structure or ground state is in some doubt; see the notes after the results.", "values": {"r²SCAN_gap_without_the_coupling_eV": 5.41, "r²SCAN_gap_with_the_coupling_eV": 5.39, "valence_top_at": "zone-boundary point k = (0, 1, 0.5)", "conduction_bottom_at": "Γ", "valence_spin_splitting_meV": 0, "valence_spin_splitting_coefficient_α_eV_Å": 0, "conduction_spin_splitting_meV": 0, "conduction_spin_splitting_coefficient_α_eV_Å": 0}, "structure": {"cell": {"a": 12.906, "c": 9.58}, "sites": [["Ba", "18f", 0.04, 0.4687, 0.3088], ["Y", "3a", 0, 0, 0], ["Y", "3b", 0, 0, 0.5], ["B", "18f", 0.0573, 0.1936, 0.2357], ["O", "18f", 0.0081, 0.2595, 0.1882], ["O", "18f", 0.0396, 0.8825, 0.1455], ["O", "18f", 0.0524, 0.1662, 0.3766]], "relaxed_in": "r²SCAN", "starting_structure": "a calculated one from the Materials Cloud three-dimensional crystals database, as copied in the data set Massive Atomic Diversity"}, "ground_state": {"method": "r²SCAN", "program": "dft", "energy_above_hull_meV_per_atom": 6, "magnetic_order": "none"}, "notes_on_the_results": {"notes": ["Without the coupling, the conduction edge at Γ has three levels within 3.9 meV. With it, the second pair of levels there lies 9.9 meV higher than the first, and the third 20 meV higher. The closest fit to one threefold level has a split-off energy of 14 meV. That doesn't count as a value, since unrelated levels can fit so small an energy by chance.", "Without the coupling, the valence edge isn't a threefold level that lies clear of the other bands, so it gets no split-off energy.", "The remaining notes are on the crystal's structure and ground state.", "The crystal lies 6 meV per atom above another structure of this formula, one from the Materials Project in space group P6_3cm."]}, "run_times": {"this_property": ["r²SCAN+SOC single point with band energies (32 atoms, 3×3×3 k-mesh, with a search for the band edges over many further k-points): 19 s on 16 vCPUs (AMD EPYC)."]}}